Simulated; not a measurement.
{"formula": "La3Cu3Al", "space_group": "Cmcm", "property": "plasma frequency and Fermi velocity", "method": {"name": "r²SCAN", "program": "The DFT code and BoltzTraP2 26.3.1", "known_error": "In our tests on 28 metals, its plasma frequencies missed the measured ones by 13% in the median and were mostly too high, most of all in the magnets Fe and FeSn, at 1.7 and 2.6 times the measured."}, "notes": ["BoltzTraP2 interpolated the bands from 2092 irreducible k-points. The sums over the Fermi surface are at 300 K, without spin–orbit coupling. The plasma frequency is Drude's, unscreened. All electrons are taken to have one mean free path λ, which isn't calculated. Correlations that make electrons heavier are left out."], "structure": {"cell": {"a": 4.347, "b": 10.684, "c": 13.91}, "sites": [["La", "4c", 0, 0.0039, 0.25], ["La", "8f", 0, 0.2878, 0.1022], ["Cu", "4c", 0, 0.6982, 0.25], ["Cu", "8f", 0, 0.43, 0.5877], ["Al", "4a", 0, 0, 0]], "relaxed_in": "r²SCAN", "starting_structure": "a calculated one from the Alexandria database"}, "values": {"plasma_frequency_eV": 2.49, "rms_fermi_velocity_1e5_m_per_s": 2.49, "resistivity_times_mean_free_path_1e-16_ohm_m2": 22.0, "lowest_plasma_frequency_eV": 2.22, "highest_plasma_frequency_eV": 2.77, "resistivity_times_mean_free_path_along_best_axis_1e-16_ohm_m2": 18.7, "resistivity_times_mean_free_path_along_worst_axis_1e-16_ohm_m2": 24.7}, "ground_state": {"method": "r²SCAN", "program": "dft", "energy_above_hull_meV_per_atom": 2, "magnetic_order": "none"}, "notes_on_the_results": {"notes": ["The plasma frequency is 2.77 eV along a, 2.46 along c and 2.22 along b, with a root mean square of 2.49. On their own k-mesh, these sums have 0.89 states per eV and atom at the Fermi level.", "The resistivity times λ is 18.7 × 10⁻¹⁶ Ω m² along a, 23.6 along c and 24.7 along b, with a harmonic mean of 22.0."]}, "run_times": {"this_property": ["r²SCAN single point with band energies, 11 runs (14 atoms, 180 k-points): from 19 s (bands at 60 k-points) to 69 s (bands at 808 k-points) on 16 vCPUs (AMD EPYC), summing to 8.2 min.", "BoltzTraP2, band interpolation and Boltzmann transport, 5 runs (14 atoms): from 2 s (9 bands, 60 irreducible k-points) to 30 s (10 bands, 2,092 irreducible k-points) on 4 vCPUs (AMD EPYC), summing to 44 s.", "Together these used 2.2 vCPU-hours."]}}